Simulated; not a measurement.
{"formula": "Bi2O2S", "space_group": "Pnnm", "property": "Raman spectrum", "method": {"name": "harmonic modes at Γ, from force constants, Born charges and Raman tensors by perturbation theory in r²SCAN, with Placzek's formula for a powder's areas at 532 nm and 300 K, off resonance", "program": "The DFT code, with our own scripts for the modes, their symmetries and their areas", "known_error": "In our tests on 40 insulators, half of 110 measured Raman lines were met within 1.4%, and nine in ten within 7%; the line of largest area was the one that is measured strongest in 8 of 10 crystals (whose spectra we took from memory), and no efficiency was set against a measured one."}, "notes": ["Strongest means of largest area. Widths aren't calculated, and a narrow line may stand taller.", "The vibrations are calculated without spin–orbit coupling, which can shift them with such heavy atoms.", "The remaining notes are on the crystal's structure and ground state.", "Without spin–orbit coupling, the gap in r²SCAN of a compound of Pb, Bi or Po can be far wider than the real one, as it is in PbTe and Bi₂Te₃.", "With spin–orbit coupling a gap in r²SCAN is usually too narrow, so it needn't be nearer the real one than the gap without."], "caution": "Some of these results are doubtful; see the notes after them.", "structure": {"cell": {"a": 3.92, "b": 11.965, "c": 3.849}, "sites": [["Bi", "4g", 0.1111, 0.3556, 0], ["O", "4g", 0.4232, 0.7486, 0], ["S", "2a", 0, 0, 0]], "relaxed_in": "r²SCAN", "starting_structure": "a calculated one from the Materials Project"}, "values": {"lines_allowed_by_symmetry": 12, "strongest_line_cm-1": 64, "strongest_line_percent_of_area": 37, "strongest_line_efficiency_1e-9_per_cm_per_sr": 1800, "total_efficiency_1e-9_per_cm_per_sr": 4800, "lines": [{"frequency_cm-1": 17, "symmetry": "B2g", "area_percent_of_strongest": null, "kinetic_energy_and_motion": "Bi 97%"}, {"frequency_cm-1": 30, "symmetry": "Ag", "area_percent_of_strongest": null, "kinetic_energy_and_motion": "Bi 95%"}, {"frequency_cm-1": 64, "symmetry": "B3g", "area_percent_of_strongest": 100, "kinetic_energy_and_motion": "Bi 100%"}, {"frequency_cm-1": 78, "symmetry": "B1g", "area_percent_of_strongest": "<1", "kinetic_energy_and_motion": "Bi 95%"}, {"frequency_cm-1": 81, "symmetry": "B1g", "area_percent_of_strongest": 26, "kinetic_energy_and_motion": "Bi 98%"}, {"frequency_cm-1": 164, "symmetry": "Ag", "area_percent_of_strongest": 30, "kinetic_energy_and_motion": "Bi 97%"}, {"frequency_cm-1": 264, "symmetry": "Ag", "area_percent_of_strongest": 88, "kinetic_energy_and_motion": "O 93%; stretches Bi–O"}, {"frequency_cm-1": 277, "symmetry": "B2g", "area_percent_of_strongest": "<1", "kinetic_energy_and_motion": "O 97%; stretches Bi–O"}, {"frequency_cm-1": 391, "symmetry": "Ag", "area_percent_of_strongest": 14, "kinetic_energy_and_motion": "O 99%; stretches Bi–O"}, {"frequency_cm-1": 428, "symmetry": "B1g", "area_percent_of_strongest": "<1", "kinetic_energy_and_motion": "O 99%; stretches Bi–O"}, {"frequency_cm-1": 438, "symmetry": "B3g", "area_percent_of_strongest": 5, "kinetic_energy_and_motion": "O 100%; stretches Bi–O"}, {"frequency_cm-1": 546, "symmetry": "B1g", "area_percent_of_strongest": 5, "kinetic_energy_and_motion": "O 94%; stretches Bi–O"}], "optical_modes_by_where_symmetry_allows_them": {"Raman": "4Ag + 4B1g + 2B2g + 2B3g", "infrared": "2B1u + 5B2u + 5B3u", "neither Raman nor infrared": "3Au"}, "mean_electronic_permittivity": 9.23}, "ground_state": {"method": "r²SCAN", "program": "dft", "energy_above_hull_meV_per_atom": 0, "magnetic_order": "none"}, "notes_on_the_results": {"notes": ["Its lines under 50 cm⁻¹ aren't counted among the strongest, in the shares or in the efficiencies. They lie close to the laser's own line, and their areas go nearly as the inverse square of an unsure frequency. As calculated, and in percent of the strongest line above 50 cm⁻¹, those areas are 6 at 17 and 518 at 30 cm⁻¹.", "The line at 264 cm⁻¹ is 88% as strong as the strongest, so a small error could make them change places.", "With a least direct gap of only 1.65 eV in r²SCAN, the Raman strengths are rough, and in our test a gap of 1.2 eV gave ZnO the wrong strongest line. They grow fast as a gap narrows, so any error in the gap shows in them, and a laser of 2.33 eV that is near the real gap, or above it, gives other strengths, by resonance.", "The lowest frequency is too near zero to tell whether the crystal would distort, since for such a vibration a real one under 20 cm⁻¹ can't be told from an imaginary one.", "The polar mode at 47 cm⁻¹ is so soft that a small error in the forces would move it far.", "A separate calculation of its harmonic spectrum, by frozen waves, found no imaginary mode at its own wavevectors."]}, "run_times": {"this_property": ["r²SCAN DFPT Γ-point phonons, permittivity and Born charges with their ground state (10 atoms, 100 k-points, 400-point k-mesh for the field's response in a reduced basis): 4.5 min on 16 vCPUs (Intel Xeon).", "r²SCAN DFPT Raman tensors and χ⁽²⁾ with their ground state (10 atoms, 72 k-points, 400-point non-uniform k-mesh for the field's response in a reduced basis): 7.7 min on 16 vCPUs (AMD EPYC).", "Together these used 3.2 vCPU-hours."]}}